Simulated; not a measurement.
{"series": "Al(N(CH3)2)2* → Al(N(CH3)2)* + N(CH3)2* on RhAl(110)", "what_changes": "the layer that covers the face", "about": "These values are gathered from the members' own records, and the series may have further members that aren't given here. A pair of members is compared in the methods that have both. The methods disagree on it if two put it in opposite orders, each by more than any stated margin, and it's otherwise too close to tell if one is within that margin. Signs are counted likewise. A percentage is null where the mean size is within the margin. Agreement between methods doesn't show that they're right.", "quantities": [{"quantity": "the top above the reactants, in eV", "methods_and_checks": ["Plane-wave PAW DFT. rev-vdW-DF2 made the structures and vibrations, from starts that learned potentials proposed, and r²SCAN+rVV10, optB88-vdW and RPBE are single points on those structures. optB88-vdW is close kin to rev-vdW-DF2, so their agreement shows little. RPBE has no dispersion, so it binds large fragments too weakly, to the slab and to each other. A star marks what is adsorbed. Energies are electronic, with no zero-point energy unless they say so. PET-MAD ran with D3 dispersion. A covered cell keeps its whole layer, and no barrier to getting through that is counted. Against 15 barriers of small molecules on Ru, Rh, Ir and NiAl, derived from measurements (three are those of functionals that match molecular beams, one of them RPBE), the mean absolute error was 0.41 eV (46% of the mean size) in rev-vdW-DF2, 0.50 (55%) in r²SCAN+rVV10, 0.35 (39%) in optB88-vdW and 0.16 (18%) in RPBE. On average rev-vdW-DF2 put the 7 from the gas 0.56 eV (77%) too low, the 5 splittings on the surface 0.29 eV (31%) too low and the 3 recombinations 0.28 eV (22%) too high. In rev-vdW-DF2, 29 differences between them of over 0.2 eV (0.87 on average) were 58% off, and 86% had the right sign. So rev-vdW-DF2 missed our pass mark (0.2 eV and 25%, with differences under 50% off and 85% right in sign). RPBE met it. Trends between faces are barely tested. No measured case had a halogen, a precursor or a large ligand, or was on Mo or a silicide. That check is of clean faces. Among spectators only two values were checked, water's binding among O on Ru and CO's barrier to burning among O on Rh (with 0.44 of a layer, against the measured 0.5), and the mean absolute error was 0.18 eV (20% of the mean size) in rev-vdW-DF2, 0.33 (37%) in r²SCAN+rVV10, 0.18 (21%) in optB88-vdW and 0.27 (30%) in RPBE. These are too few for a pass."], "members": [{"member": "none", "rev-vdW-DF2": 0.77, "r²SCAN+rVV10": 0.7, "optB88-vdW": 0.82, "RPBE": 0.62}, {"member": "Al*, 12 in the cell, or 11.9 a nm²", "rev-vdW-DF2": 0.77, "r²SCAN+rVV10": 0.85, "optB88-vdW": 0.87, "RPBE": 1.0}], "agreement": {"margin": 0.05, "all methods but RPBE": {"on_each_member's_sign": {"agree": 2, "disagree": 0}, "on_each_pair's_order": {"agree": 0, "disagree": 0, "too_close_to_tell": 1}}, "all methods": {"on_each_member's_sign": {"agree": 2, "disagree": 0}, "on_each_pair's_order": {"agree": 0, "disagree": 0, "too_close_to_tell": 1}}, "r²SCAN+rVV10 against rev-vdW-DF2": {"on_each_member's_sign": {"agree": 2, "disagree": 0}, "on_each_pair's_order": {"agree": 0, "disagree": 0, "too_close_to_tell": 1}, "mean_difference": 0.005, "mean_absolute_difference_as_percent_of_the_mean_size": 9.7, "mean_absolute_difference_in_changes_between_members_as_percent_of_their_mean_size": null}, "optB88-vdW against rev-vdW-DF2": {"on_each_member's_sign": {"agree": 2, "disagree": 0}, "on_each_pair's_order": {"agree": 0, "disagree": 0, "too_close_to_tell": 1}, "mean_difference": 0.075, "mean_absolute_difference_as_percent_of_the_mean_size": 9.7, "mean_absolute_difference_in_changes_between_members_as_percent_of_their_mean_size": null}, "RPBE against rev-vdW-DF2": {"on_each_member's_sign": {"agree": 2, "disagree": 0}, "on_each_pair's_order": {"agree": 0, "disagree": 0, "too_close_to_tell": 1}, "mean_difference": 0.04, "mean_absolute_difference_as_percent_of_the_mean_size": 24.7, "mean_absolute_difference_in_changes_between_members_as_percent_of_their_mean_size": null}}}]}